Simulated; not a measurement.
{"series": "On the (111) face of a bixbyite oxide, a metal atom takes 3 hfac", "what_changes": "the compound", "about": "These values are gathered from the members' own records, and the series may have further members that aren't given here. A pair of members is compared in the methods that have both. The methods disagree on it if two put it in opposite orders, each by more than any stated margin, and it's otherwise too close to tell if one is within that margin. Signs are counted likewise. A percentage is null where the mean size is within the margin. Agreement between methods doesn't show that they're right.", "quantities": [{"quantity": "the energy to take up the last ligand from its acid, in eV", "methods_and_checks": ["A model of a step in thermal atomic layer etching. Materials and reagents are varied systematically, so this pair needn't be a known or workable etch. Each value is the energy of its equation's right side less the left, so a large positive one is a very unfavourable step. What isn't in square brackets is a gas. Each gas is the one written molecule, though some would condense or form dimers, as those of Al and Ga do strongly. Plane-wave PAW DFT, with no zero-point terms. Learned potentials proposed the structures, r²SCAN+rVV10 converged them, and any other method is a single point on those. RPBE has no dispersion term, so can put a state that dispersion binds, as it does a large adsorbed molecule, far too high. This sort missed our check against whether acetylacetone etches oxide powders continuously, a little or not at all, which tests only an order. Over 9 cases, the energy of an atom's whole removal from one flat face in r²SCAN+rVV10 put 7 of 20 like pairs (35%) in the measured order, where the mark was 75% and chance gives 50%. So these energies alone don't tell which oxides an acid etches. No other acid was tested. Split afterwards, 4 of 6 pairs of one valence were right, but only 3 of the other 14. The likely reason is that these energies lack the entropy of the gas that is used up, and so favour a metal that takes more ligands. With two or more ligands on the atom, one search alone can miss a far lower form. "], "members": [{"member": "In₂O₃", "note": "[In with 2 hfac, 2 H] + Hhfac → [In with 3 hfac, 3 H]. With 2 hfac, a ligand is mainly bonded to a neighbouring In atom. With 3 hfac, the In atom has moved 2.2 Å from its site, and is already partly removed. hfac is hexafluoroacetylacetonate. By a learned potential, the surface with 3 hfac on its In atom and 3 H on its O atoms is metastable by about 1.6 eV. Its own record lists a doubt.", "r²SCAN+rVV10": -1.51, "HSE06-D3(BJ)": -1.24, "ωB97M-V": -1.54}, {"member": "Sc₂O₃", "note": "[Sc with 2 hfac, 2 H] + Hhfac → [Sc with 3 hfac, 3 H]. With 2 hfac, 1 of the surface's own O has changed site. That state's energy includes this, on which the methods can differ much. With 2 hfac, a ligand is mainly bonded to a neighbouring Sc atom. With 3 hfac, the Sc atom has moved 2.3 Å from its site, and is already partly removed. hfac is hexafluoroacetylacetonate. By a learned potential, the surface with 3 hfac on its Sc atom and 3 H on its O atoms is metastable by about 1.2 eV. Its own record lists a doubt.", "r²SCAN+rVV10": -2.06, "HSE06-D3(BJ)": -1.89, "rev-vdW-DF2": -1.58, "RPBE": -0.16, "ωB97M-V": -2.04}, {"member": "Y₂O₃", "note": "[Y with 2 hfac, 2 H] + Hhfac → [Y with 3 hfac, 3 H]. With 3 hfac, 1 of the surface's own O has changed site. That state's energy includes this, on which the methods can differ much. With 3 hfac, a ligand is mainly bonded to a neighbouring Y atom. hfac is hexafluoroacetylacetonate. By a learned potential, the surface with 3 hfac on its Y atom and 3 H on its O atoms is metastable by about 1.6 eV.", "r²SCAN+rVV10": -2.69, "HSE06-D3(BJ)": -2.29, "rev-vdW-DF2": -2.21, "ωB97M-V": -2.74}]}, {"quantity": "the energy for the atom to leave with its ligands, in eV", "methods_and_checks": ["A model of a step in thermal atomic layer etching. Materials and reagents are varied systematically, so this pair needn't be a known or workable etch. Each value is the energy of its equation's right side less the left, so a large positive one is a very unfavourable step. What isn't in square brackets is a gas. Each gas is the one written molecule, though some would condense or form dimers, as those of Al and Ga do strongly. Plane-wave PAW DFT, with no zero-point terms. Learned potentials proposed the structures, r²SCAN+rVV10 converged them, and any other method is a single point on those. RPBE has no dispersion term, so can put a state that dispersion binds, as it does a large adsorbed molecule, far too high. This sort missed our check against whether acetylacetone etches oxide powders continuously, a little or not at all, which tests only an order. Over 9 cases, the energy of an atom's whole removal from one flat face in r²SCAN+rVV10 put 7 of 20 like pairs (35%) in the measured order, where the mark was 75% and chance gives 50%. So these energies alone don't tell which oxides an acid etches. No other acid was tested. Split afterwards, 4 of 6 pairs of one valence were right, but only 3 of the other 14. The likely reason is that these energies lack the entropy of the gas that is used up, and so favour a metal that takes more ligands. With two or more ligands on the atom, one search alone can miss a far lower form. "], "members": [{"member": "In₂O₃", "note": "[In with 3 hfac, 3 H] → [vacancy, 3 H] + In(hfac)₃. With 3 hfac, the In atom has moved 2.2 Å from its site, and is already partly removed. By a learned potential, the surface with 3 hfac on its In atom and 3 H on its O atoms is metastable by about 1.6 eV. Its own record lists a doubt.", "r²SCAN+rVV10": 4.12, "HSE06-D3(BJ)": 3.64, "rev-vdW-DF2": 2.71, "ωB97M-V": 4.29}, {"member": "Sc₂O₃", "note": "[Sc with 3 hfac, 3 H] → [vacancy, 3 H] + Sc(hfac)₃. With 3 hfac, the Sc atom has moved 2.3 Å from its site, and is already partly removed. By a learned potential, the surface with 3 hfac on its Sc atom and 3 H on its O atoms is metastable by about 1.2 eV. Its own record lists a doubt.", "r²SCAN+rVV10": 5.04, "HSE06-D3(BJ)": 5.0, "rev-vdW-DF2": 4.02, "RPBE": 0.22, "ωB97M-V": 5.25}, {"member": "Y₂O₃", "note": "[Y with 3 hfac, 3 H] → [vacancy, 3 H] + Y(hfac)₃. With 3 hfac, 1 of the surface's own O has changed site. That state's energy includes this, on which the methods can differ much. With 3 hfac, a ligand is mainly bonded to a neighbouring Y atom. By a learned potential, the surface with 3 hfac on its Y atom and 3 H on its O atoms is metastable by about 1.6 eV.", "r²SCAN+rVV10": 6.6, "HSE06-D3(BJ)": 6.14, "rev-vdW-DF2": 5.44, "RPBE": 1.14, "ωB97M-V": 6.8}]}, {"quantity": "the energy of the whole removal from this site, in eV", "methods_and_checks": ["A model of a step in thermal atomic layer etching. Materials and reagents are varied systematically, so this pair needn't be a known or workable etch. Each value is the energy of its equation's right side less the left, so a large positive one is a very unfavourable step. What isn't in square brackets is a gas. Each gas is the one written molecule, though some would condense or form dimers, as those of Al and Ga do strongly. Plane-wave PAW DFT, with no zero-point terms. Learned potentials proposed the structures, r²SCAN+rVV10 converged them, and any other method is a single point on those. RPBE has no dispersion term, so can put a state that dispersion binds, as it does a large adsorbed molecule, far too high. This sort missed our check against whether acetylacetone etches oxide powders continuously, a little or not at all, which tests only an order. Over 9 cases, the energy of an atom's whole removal from one flat face in r²SCAN+rVV10 put 7 of 20 like pairs (35%) in the measured order, where the mark was 75% and chance gives 50%. So these energies alone don't tell which oxides an acid etches. No other acid was tested. Split afterwards, 4 of 6 pairs of one valence were right, but only 3 of the other 14. The likely reason is that these energies lack the entropy of the gas that is used up, and so favour a metal that takes more ligands. With two or more ligands on the atom, one search alone can miss a far lower form. "], "members": [{"member": "In₂O₃", "note": "[surface] + 3 Hhfac → [vacancy, 3 H] + In(hfac)₃. Its own record lists a doubt.", "r²SCAN+rVV10": -1.48, "HSE06-D3(BJ)": -1.24, "rev-vdW-DF2": -1.09, "RPBE": -0.73, "ωB97M-V": -1.45}, {"member": "Sc₂O₃", "note": "[surface] + 3 Hhfac → [vacancy, 3 H] + Sc(hfac)₃. Its own record lists a doubt.", "r²SCAN+rVV10": -1.89, "HSE06-D3(BJ)": -1.62, "rev-vdW-DF2": -1.64, "RPBE": -1.45, "ωB97M-V": -1.9}, {"member": "Y₂O₃", "note": "[surface] + 3 Hhfac → [vacancy, 3 H] + Y(hfac)₃.", "r²SCAN+rVV10": -2.11, "HSE06-D3(BJ)": -1.96, "rev-vdW-DF2": -1.9, "RPBE": -1.95, "ωB97M-V": -2.15}], "agreement": {"margin": 0.03, "all methods but RPBE": {"on_each_member's_sign": {"agree": 3, "disagree": 0}, "on_each_pair's_order": {"agree": 3, "disagree": 0}}, "all methods": {"on_each_member's_sign": {"agree": 3, "disagree": 0}, "on_each_pair's_order": {"agree": 3, "disagree": 0}}, "HSE06-D3(BJ) against r²SCAN+rVV10": {"on_each_member's_sign": {"agree": 3, "disagree": 0}, "on_each_pair's_order": {"agree": 3, "disagree": 0}, "mean_difference": 0.22, "mean_absolute_difference_as_percent_of_the_mean_size": 12.0, "mean_absolute_difference_in_changes_between_members_as_percent_of_their_mean_size": 19.0}, "rev-vdW-DF2 against r²SCAN+rVV10": {"on_each_member's_sign": {"agree": 3, "disagree": 0}, "on_each_pair's_order": {"agree": 3, "disagree": 0}, "mean_difference": 0.283, "mean_absolute_difference_as_percent_of_the_mean_size": 15.5, "mean_absolute_difference_in_changes_between_members_as_percent_of_their_mean_size": 28.6}, "ωB97M-V against r²SCAN+rVV10": {"on_each_member's_sign": {"agree": 3, "disagree": 0}, "on_each_pair's_order": {"agree": 3, "disagree": 0}, "mean_difference": -0.00667, "mean_absolute_difference_as_percent_of_the_mean_size": 1.5, "mean_absolute_difference_in_changes_between_members_as_percent_of_their_mean_size": 11.1}, "RPBE against r²SCAN+rVV10": {"on_each_member's_sign": {"agree": 3, "disagree": 0}, "on_each_pair's_order": {"agree": 3, "disagree": 0}, "mean_difference": 0.45, "mean_absolute_difference_as_percent_of_the_mean_size": 24.6, "mean_absolute_difference_in_changes_between_members_as_percent_of_their_mean_size": 93.7}}}, {"quantity": "the energy of the whole removal from the bulk crystal, in eV", "methods_and_checks": ["A model of a step in thermal atomic layer etching. Materials and reagents are varied systematically, so this pair needn't be a known or workable etch. Each value is the energy of its equation's right side less the left, so a large positive one is a very unfavourable step. What isn't in square brackets is a gas. Each gas is the one written molecule, though some would condense or form dimers, as those of Al and Ga do strongly. Plane-wave PAW DFT, with no zero-point terms. Learned potentials proposed the structures, r²SCAN+rVV10 converged them, and any other method is a single point on those. RPBE has no dispersion term, so can put a state that dispersion binds, as it does a large adsorbed molecule, far too high. This sort missed our check against whether acetylacetone etches oxide powders continuously, a little or not at all, which tests only an order. Over 9 cases, the energy of an atom's whole removal from one flat face in r²SCAN+rVV10 put 7 of 20 like pairs (35%) in the measured order, where the mark was 75% and chance gives 50%. So these energies alone don't tell which oxides an acid etches. No other acid was tested. Split afterwards, 4 of 6 pairs of one valence were right, but only 3 of the other 14. The likely reason is that these energies lack the entropy of the gas that is used up, and so favour a metal that takes more ligands. With two or more ligands on the atom, one search alone can miss a far lower form. "], "members": [{"member": "In₂O₃", "note": "[In's share of the crystal] + 3 Hhfac → In(hfac)₃ + 1.5 H₂O. Its own record lists a doubt.", "r²SCAN+rVV10": -0.24, "HSE06-D3(BJ)": -0.1, "rev-vdW-DF2": -0.16, "RPBE": -0.42, "ωB97M-V": -0.27}, {"member": "Sc₂O₃", "note": "[Sc's share of the crystal] + 3 Hhfac → Sc(hfac)₃ + 1.5 H₂O. Its own record lists a doubt.", "r²SCAN+rVV10": -0.52, "HSE06-D3(BJ)": -0.29, "rev-vdW-DF2": -0.47, "RPBE": -0.78, "ωB97M-V": -0.57}, {"member": "Y₂O₃", "note": "[Y's share of the crystal] + 3 Hhfac → Y(hfac)₃ + 1.5 H₂O.", "r²SCAN+rVV10": -0.7, "HSE06-D3(BJ)": -0.56, "rev-vdW-DF2": -0.65, "RPBE": -1.07, "ωB97M-V": -0.77}], "agreement": {"margin": 0.03, "all methods but RPBE": {"on_each_member's_sign": {"agree": 3, "disagree": 0}, "on_each_pair's_order": {"agree": 3, "disagree": 0}}, "all methods": {"on_each_member's_sign": {"agree": 3, "disagree": 0}, "on_each_pair's_order": {"agree": 3, "disagree": 0}}, "HSE06-D3(BJ) against r²SCAN+rVV10": {"on_each_member's_sign": {"agree": 3, "disagree": 0}, "on_each_pair's_order": {"agree": 3, "disagree": 0}, "mean_difference": 0.17, "mean_absolute_difference_as_percent_of_the_mean_size": 34.9, "mean_absolute_difference_in_changes_between_members_as_percent_of_their_mean_size": 19.6}, "rev-vdW-DF2 against r²SCAN+rVV10": {"on_each_member's_sign": {"agree": 3, "disagree": 0}, "on_each_pair's_order": {"agree": 3, "disagree": 0}, "mean_difference": 0.06, "mean_absolute_difference_as_percent_of_the_mean_size": 12.3, "mean_absolute_difference_in_changes_between_members_as_percent_of_their_mean_size": 6.5}, "ωB97M-V against r²SCAN+rVV10": {"on_each_member's_sign": {"agree": 3, "disagree": 0}, "on_each_pair's_order": {"agree": 3, "disagree": 0}, "mean_difference": -0.05, "mean_absolute_difference_as_percent_of_the_mean_size": 10.3, "mean_absolute_difference_in_changes_between_members_as_percent_of_their_mean_size": 8.7}, "RPBE against r²SCAN+rVV10": {"on_each_member's_sign": {"agree": 3, "disagree": 0}, "on_each_pair's_order": {"agree": 3, "disagree": 0}, "mean_difference": -0.27, "mean_absolute_difference_as_percent_of_the_mean_size": 55.5, "mean_absolute_difference_in_changes_between_members_as_percent_of_their_mean_size": 41.3}}}]}